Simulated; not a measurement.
{"formula": "C30H28F4N12O6", "space_group": "P-1", "property": "orbital make-up of the electronic states", "method": {"name": "r²SCAN+rVV10, with Löwdin's projections of the states", "program": "our DFT code", "known_error": "In our tests on 61 crystals, our DFT code and VASP agreed within 0.05 eV on a centre and 1 point on a share nine times in ten, but another choice of orbitals often changes a share by 10 to 60% of itself, and typically moves a centre by 0.1 eV, or by 0.3 for an early metal's d and 0.7 for a metal's p."}, "notes": ["Our DFT code projects the states on free atoms' orbitals, made orthogonal by Löwdin's method, and our own script averages over energy, so counts and shares are approximate.", "A shell's centre is the mean energy of the middle 80% of its filled states, over all its element's atoms, and its marks are the means around their 10% and 90% points. Its count includes its share of the bonds, so a formally empty shell has one too.", "Energies are from the valence-band top, and states are counted down to −12 eV. A shell may have gaps between its marks, so its centre is a mean and needn't be a level. Weight in a distant band can pull a mark far out, and the centre too.", "The shares of the highest filled and the lowest empty state are means over any states that are degenerate with them. Those within 0.3 eV can differ, since a flatter band nearby can outweigh that state.", "The rest of the states lies in shells that aren't named, such as most elements' outer s, or in no orbital, as between the atoms.", "The remaining notes are on the crystal's structure and ground state.", "In a crystal of molecules, the gap in r²SCAN+rVV10 was typically 35 to 45% narrower than by G₀W₀ in our tests."], "caution": "Some of these results are doubtful; see the notes after them.", "values": {"filled_shells": {"C 2p": {"electrons_per_atom": 2.6, "centre_eV": -5.09, "lower_mark_eV": -9.5, "upper_mark_eV": -0.9}, "H 1s": {"electrons_per_atom": 0.6, "centre_eV": -6.06, "lower_mark_eV": -9.9, "upper_mark_eV": -3.3}, "O 2p": {"electrons_per_atom": 4.7, "centre_eV": -3.48, "lower_mark_eV": -7.9, "upper_mark_eV": -0.8}, "N 2p": {"electrons_per_atom": 3.4, "centre_eV": -4.37, "lower_mark_eV": -10.2, "upper_mark_eV": -1.2}, "F 2p": {"electrons_per_atom": 5.3, "centre_eV": -5.68, "lower_mark_eV": -9.1, "upper_mark_eV": -2.9}}, "shares_within_0.3_eV_of_the_valence_band_top_percent": {"C 2p": 77, "F 2p": 10, "O 2p": 5, "N 2p": 5, "the rest": 2}, "shares_within_0.3_eV_of_the_conduction_band_bottom_percent": {"C 2p": 69, "O 2p": 26, "the rest": 4}, "shares_of_the_highest_filled_state_percent": {"C 2p": 76, "F 2p": 9, "N 2p": 7, "O 2p": 5, "H 1s": 1, "the rest": 2}, "shares_of_the_lowest_empty_state_percent": {"C 2p": 69, "O 2p": 26, "the rest": 4}}, "structure": {"cell": {"a": 8.339, "b": 9.754, "c": 10.403, "alpha": 76.1, "beta": 86.17, "gamma": 75.84}, "sites": [["C", "2i", 0.0068, 0.1316, 0.1236], ["C", "2i", 0.0429, 0.6502, 0.6298], ["C", "2i", 0.0804, 0.5467, 0.7482], ["C", "2i", 0.1187, 0.193, 0.8932], ["C", "2i", 0.1226, 0.6184, 0.5161], ["C", "2i", 0.1916, 0.9429, 0.197], ["C", "2i", 0.1942, 0.4135, 0.755], ["C", "2i", 0.2258, 0.303, 0.8876], ["C", "2i", 0.2374, 0.4896, 0.5164], ["C", "2i", 0.2679, 0.3891, 0.636], ["C", "2i", 0.3033, 0.9776, 0.6008], ["C", "2i", 0.3303, 0.5458, 0.1552], ["C", "2i", 0.4022, 0.6817, 0.9833], ["C", "2i", 0.4072, 0.2174, 0.9109], ["C", "2i", 0.4207, 0.005, 0.4896], ["H", "2i", 0.0449, 0.2465, 0.3751], ["H", "2i", -0.0074, 0.2531, 0.866], ["H", "2i", 0.0194, 0.5692, 0.8387], ["H", "2i", 0.0987, 0.7771, 0.8894], ["H", "2i", 0.0703, 0.9887, 0.6359], ["H", "2i", 0.1667, 0.122, 0.8258], ["H", "2i", 0.217, 0.4563, 0.9838], ["H", "2i", 0.2617, 0.8472, 0.2631], ["H", "2i", 0.2692, 0.4688, 0.2189], ["H", "2i", 0.3024, 0.4673, 0.4276], ["H", "2i", 0.3729, 0.035, 0.3897], ["H", "2i", 0.4149, 0.1436, 0.0083], ["H", "2i", 0.4143, 0.7455, 0.8842], ["H", "2i", 0.4499, 0.153, 0.8379], ["O", "2i", 0.151, 0.0029, 0.558], ["O", "2i", 0.1708, 0.3701, 0.9933], ["O", "2i", 0.3432, 0.9375, 0.7174], ["N", "2i", 0.0525, 0.0313, 0.2338], ["N", "2i", 0.1125, 0.1035, 0.0255], ["N", "2i", 0.2327, 0.9825, 0.0712], ["N", "2i", 0.305, 0.5899, 0.0225], ["N", "2i", 0.4354, 0.6044, 0.1998], ["N", "2i", 0.4808, 0.6909, 0.0878], ["F", "2i", 0.0861, 0.7151, 0.3994], ["F", "2i", 0.3747, 0.2614, 0.6331]], "relaxed_in": "r²SCAN+rVV10", "starting_structure": "a measured one from the Crystallography Open Database"}, "ground_state": {"method": "r²SCAN+rVV10", "program": "our DFT code", "energy_above_hull_meV_per_atom": 298, "magnetic_order": "none"}, "notes_on_the_results": {"notes": ["What a shell has below the lowest energy that is counted, as in the 2s bands of N, O and F, is left out, so its count can be short. That limit may run through a band here, so the marks and centres of N 2p may depend on it."]}, "run_times": {"this_property": ["Our DFT code, r²SCAN+rVV10 single point with density of states (80 atoms, 3×3×3 k-mesh, 252-point k-mesh for the density of states): 6.1 min on 16 vCPUs (Intel Xeon)."]}}